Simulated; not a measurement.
{"formula": "Pd3Sn", "space_group": "Pm-3m", "property": "relaxed structure and ground state", "method": {"name": "rVV10", "program": "VASP 6.6.1", "in_general": "The crystal is relaxed with density functional theory in VASP, a plane-wave PAW code, using rVV10, a nonlocal van der Waals functional, with spin. DFT starts from a learned potential's guess (PET-MAD or PET-OMat) where that lies near the starting structure, and from the starting structure too where the guess goes far. A few collinear magnetic orders are tried wherever a moment survives, and the relaxation keeps the starting symmetry unless such an order lowers it. All this is at 0 K, for perfectly ordered crystals, without zero-point energy, spin–orbit coupling or a Hubbard U. VASP gives the energies, forces and stresses, and our own optimiser moves the atoms and the cell, with the stress corrected for the finite cutoff."}, "structure": {"cell": {"a": 4.075}, "sites": [["Pd", "3c", 0, 0.5, 0.5], ["Sn", "1a", 0, 0, 0]], "relaxed_in": "rVV10", "starting_structure": "a measured one from the Crystallography Open Database", "before_relaxation": {"space_group": "Pm-3m", "cell": {"a": 3.967}, "sites": [["Pd", "3c", 0, 0.5, 0.5], ["Sn", "1a", 0, 0, 0]]}}, "values": {"volume_Å3_per_atom": 16.91, "density_g_per_cm3": 10.75, "formation_energy_eV_per_atom": -0.465, "band_gap_eV": 0.0, "magnetic_order": "none"}, "measured": ["Measured at an unlisted temperature: a = 3.967 Å (Shelton et al., The Canadian Mineralogist 19, 599, 1981; COD 9004160). The relaxed volume is 8.4% larger."], "notes_on_the_results": {"notes": ["Relaxed Pd₃Sn: space group Pm-3m, 4 atoms in the primitive cell, 16.91 Å³ per atom, 10.75 g/cm³", "Neighbours: Pd has 8 Pd at 2.88 Å and 4 Sn at 2.88 Å [cuboctahedron]. Sn has 12 Pd at 2.88 Å [cuboctahedron].", "Formation energy: −0.465 eV per atom, from fcc Pd (space group Fm-3m, ferromagnetic in rVV10, unlike the real metal) and grey Sn (space group Fd-3m).", "Magnetism: no moments. No lower state came from starting with parallel spins.", "Band gap (rVV10): none, as the valence and conduction bands overlap, by at least 0.52 eV. The density of states at the Fermi level, averaged over about 0.1 eV, is 0.23 per eV per atom."]}, "run_times": {"this_calculation": ["VASP, rVV10 single point, 3 runs (4 atoms, light settings): from 19 s (500 k-points) to 31 s (500 k-points, spin-polarised) on 16 vCPUs (Intel Xeon), summing to 72 s.", "The learned potential PET-OMat, finite-difference Hessian to precondition DFT's relaxation, 2 runs (4 atoms): 7 s each on 4 vCPUs (AMD EPYC).", "VASP, rVV10 relaxation, 2 runs (4 atoms, 3 steps): 46 s (500 k-points) and 83 s (1,458 k-points) on 16 vCPUs.", "VASP, rVV10 single point with band energies (4 atoms, 686 k-points, bands at 295 k-points): 61 s on 16 vCPUs (AMD EPYC).", "Together these used 71 vCPU-minutes."]}}